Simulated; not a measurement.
{"formula": "CoF2", "space_group": "Fm-3m", "property": "lattice thermal conductivity", "of": {"temperature_K": 600}, "method": {"name": "the phonons' Boltzmann equation with three-phonon, four-phonon and isotope scattering but none by spins, and wave-like tunnelling between branches, on forces from r²SCAN+U", "program": "The DFT code, phono3py 4.13 and FourPhonon 1.3, with our own scripts for the force constants", "known_error": "In our tests near 300 K, some in PBEsol, crystals that were too anharmonic for this method or had imaginary modes came out at 0.3 to 4 times the measured value."}, "notes": ["Wavevectors q are in the reciprocal axes of the conventional cell.", "The remaining notes are on the crystal's structure and ground state.", "In our tests on five chlorides and bromides, the gap in r²SCAN with a U was up to 1.5 eV too narrow. We have tested no fluoride, whose gap may be several eV too narrow.", "r²SCAN+U can choose the wrong magnetic order, or give one to a crystal that really has none."], "caution": "Some of these results are doubtful; see the notes after them.", "values": {"conductivity_W_per_m_K": null}, "structure": {"cell": {"a": 4.982}, "sites": [["Co", "4a", 0, 0, 0], ["F", "8c", 0.25, 0.25, 0.25]], "relaxed_in": "r²SCAN+U (U = 2.3 eV on Co)", "starting_structure": "a calculated one from the Materials Cloud three-dimensional crystals database, as copied in the data set Massive Atomic Diversity"}, "ground_state": {"method": "r²SCAN+U", "program": "dft", "energy_above_hull_meV_per_atom": 36, "magnetic_order": "antiferromagnetic"}, "notes_on_the_results": {"notes": ["The conductivity isn't settled, since at 600 K the calculated widths of its phonons are on average 23.7% of their frequencies, counting none as over 100%, and we trust this perturbation theory only up to 8%. The fitted force constants give no imaginary phonon.", "The solution itself came to 2.70 W/(m K), as a mean over directions. That and the figures below may be far off, and count as no values. In our tests, crystals that were too anharmonic mostly came out at 0.4 to 0.9 times their measured conductivities, but CuI at 4 times. The force constants were fitted to the forces in 36 randomly displaced supercells, with Born charges found by perturbation theory with PBEsol+U, on the crystal as relaxed in that, with a U of 3.32 eV on Co.", "The forces are those of the antiferromagnetic state that was calculated, at 0 K. Its spins or orbitals then have less symmetry than the crystal, so the fit averages the force constants over their domains, and misses the harmonic forces by 0.9%. Heat that the spins carry is left out, and so is their scattering of phonons. That scattering would lower the lattice's part, above all where the spins are disordered. In our test at 300 K, MnF₂, MnO and MnTe, and NiO and Fe₂O₃ with a U, came out at 0.7 to 1.4 times their measured conductivities, but Cr₂O₃ at 3.4 times.", "The heat capacity is 3.86 MJ/(m³ K). In displacements as large as classical thermal motion's, the cubic forces are 25% of the harmonic ones. The strongest bonds set that figure, which says little of a loosely held atom. Over all the modes, most of which carry little heat, the phonons' widths are on average 23.7% of their frequencies. Four-phonon collisions make 19% of the scattering of those that carry the heat.", "Half of the heat is carried by phonons below 146 cm⁻¹, and nine tenths below 337, in a spectrum that reaches 473. Half is carried by free paths of over 0.66 nm, in modes that hold 9.5% of the heat capacity. Half is carried by phonons that are faster than 4.2 km/s, and half by those that live longer than 0.13 ps. These medians follow whichever modes still carry the heat, so more scattering can raise them.", "By frequency, in steps of 50 cm⁻¹ from zero, the shares of the heat are 11, 21, 20, 14, 9, 10, 7 and 6%, with 3% above 400. By branch, counted from the lowest at each wavevector, the first 6 carry 20, 23, 23, 4, 9 and 10%, and the other 3 together 10%.", "These are the 8 modes with the largest shares of the heat on this mesh of 4,913 wavevectors, each with its number of equivalent wavevectors, its frequency, speed and lifetime, and their joint share: branch 3 at q = (1/17, 1/17, 1/17), ×8, 39 cm⁻¹, 5.7 km/s, 3.3 ps, 2.4%; branch 1 at q = (1/17, 1/17, 1/17), ×8, 27 cm⁻¹, 3.9 km/s, 5.1 ps, 1.7%; branch 2 at q = (1/17, 1/17, 1/17), ×8, 27 cm⁻¹, 3.9 km/s, 5.1 ps, 1.7%; branch 3 at q = (2/17, 0, 0), ×6, 58 cm⁻¹, 7.2 km/s, 2.0 ps, 1.6%; branch 2 at q = (3/17, 1/17, 1/17), ×24, 41 cm⁻¹, 4.4 km/s, 1.8 ps, 1.6%; branch 3 at q = (3/17, 1/17, 1/17), ×24, 87 cm⁻¹, 6.7 km/s, 0.68 ps, 1.6%; branch 2 at q = (5/17, 3/17, 1/17), ×48, 88 cm⁻¹, 4.4 km/s, 0.69 ps, 1.1%; branch 2 at q = (2/17, 2/17, 0), ×12, 50 cm⁻¹, 4.3 km/s, 2.3 ps, 1.1%. The modes nearest Γ also stand for the longer waves that the mesh misses, so their shares, and those of the lowest frequencies, depend on the mesh. The four-phonon rates are sampled at random, so the lifetime and share of a mode that is scattered mostly that way can be far off.", "It would be 17% higher without four-phonon scattering, the same with one isotope of each element, and 4% lower by relaxation times, which treat every collision as resisting the flow. Tunnelling between modes gives 33% of it, or 0.89 W/(m K), which is left out of the shares of the heat above. Our own correction for the longest sound waves, which phono3py's mesh samples poorly, gives 3% of the conductivity. In grains of 100 nm, whose walls scatter every phonon, it is 2.64 W/(m K), or 98% as much. Of the heat in those grains, tunnelling aside, half is carried below 149 cm⁻¹ and nine tenths below 338, and the lowest three branches carry 66%. Tunnelling isn't calculated again for the mean values without four-phonon scattering, with one isotope of each element and in grains, but is held at 0.89 W/(m K).", "By the fitted force constants, the lowest optical mode at Γ is 257 cm⁻¹, with 61% of its kinetic energy on F and 39% on Co; and the lowest mode of the waves that double the cell, at X, is 50 cm⁻¹, moving the atoms mostly along the wavevector, with 100% of its kinetic energy on F.", "At 600 K its phonons are strongly damped. Heat then also shifts their frequencies, which is left out, and can change the value by a third or more.", "A separate calculation of its harmonic spectrum, by frozen waves, found no imaginary mode at its own wavevectors.", "The remaining notes are on the crystal's structure and ground state.", "The crystal lies 36 meV per atom above another structure of this formula, a measured one (COD 2103614) in space group P4_2/mnm."]}, "run_times": {"this_property": ["Drawing of randomly displaced supercells: 1 s on 4 vCPUs (Intel Xeon).", "r²SCAN+U single point, 32 runs (spin-polarised): from 16 s (36 atoms, 12 k-points) to 71 s (60 atoms, 12 k-points) on 16 vCPUs, summing to 15 min.", "r²SCAN+U single point, 8 runs (spin-polarised): from 21 s to 34 s (both of those: 36 atoms, 2×2×2 k-mesh) on 4 vCPUs (AMD EPYC), summing to 3.7 min.", "PBEsol+U single point, 5 runs (12 atoms, spin-polarised): from 5 s (75 k-points) to 8 s (400 k-points) on 4 vCPUs (AMD EPYC), summing to 30 s.", "PBEsol+U search for the lowest filling of the orbitals, 2 runs (12 atoms, 16 k-points, spin-polarised, light settings): 2 to 4 s each on 4 vCPUs (AMD EPYC).", "PBEsol+U relaxation (12 atoms, 75 k-points, spin-polarised, 5 steps): 9 s on 4 vCPUs (AMD EPYC).", "PBEsol+U single point with band energies, 3 runs (12 atoms, 400 k-points, spin-polarised): from 10 s (bands at 26 k-points) to 15 s (bands at 30 k-points) on 4 vCPUs (AMD EPYC), summing to 40 s.", "PBEsol+U DFPT permittivity and Born charges with their ground state (12 atoms, 75 k-points, spin-polarised): 1.7 min on 4 vCPUs (AMD EPYC).", "phono3py and FourPhonon, phonon Boltzmann transport with three-phonon scattering and randomly sampled four-phonon processes, after a fit of force constants to given forces (3 atoms, 4,913 three-phonon q-points): 96 s on 16 vCPUs (AMD EPYC).", "Together these used 4.9 vCPU-hours."]}}